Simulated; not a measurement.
{"property": "core-level binding energies and their shifts (XPS)", "surface": "Ru(0001), with a quarter layer of O in hcp hollows (2×2)", "species": "imidazole (imidazole), adsorbed whole. 1 of its N is bonded to 1 Ru of the surface.", "structure_from": "r²SCAN+rVV10 in our DFT code relaxed it, after a search with a learned potential. It's the lowest structure found in which the adsorbate stays whole, and its reactions, which may lead lower, weren't searched for. In that functional it lies at -1.76 eV from the clean slab and the free adsorbate.", "series": ["Core levels after adsorption of aromatic rings on Ru(0001), with a quarter layer of O in hcp hollows (2×2), changing the ring", "Core levels after adsorption of imidazole on metals with adsorbed O, changing the metal, with its usual cover of O", "Core levels after adsorption of imidazole on the metals, nitrides and oxides that meet in selective deposition, changing the surface", "Core levels after adsorption of imidazole on Ru(0001), changing how the surface is ended"], "slab": "The slab was cut from the bulk crystal, with 4 atomic layers. The lowest 2 are held at the bulk's places. Here its cell has 64 Ru, 4 O, 3 C, 2 N and 4 H in all, on 1.01 nm², which makes 0.99 of the added species per nm².", "definition": "A binding energy is the energy that takes one electron out of that atom's core shell, with the other electrons relaxed and the nuclei held, as in the main line of an X-ray photoelectron spectrum (XPS). It counts from the Fermi level. For a shift from a gas, the clean face's work function is added. A shift is this line less the other, so that a positive one is a higher binding energy. Its initial-state part is the change in the depth of the shell's Kohn–Sham level without a hole, and its final-state part is the rest, which is negative where the hole is better screened. Satellites, multiplets and vibrations are left out.", "method": "Plane-wave PAW DFT in VASP 6.6.1, in r²SCAN, RPBE and PBEsol, all on that one structure, with a cutoff of 450 eV, real-space projectors, Gaussian smearing of 0.15 eV, a shifted 3×3 mesh, and the Coulomb kernel cut off across the vacuum. The PAW files are Ru, O, C, N_GW and H. Each energy is the difference of two self-consistent total energies, with and without the hole (ΔSCF). The hole is spherical and has no spin, and the rest of the core is frozen. The runs have no spin. The electron goes to the Fermi level. Our own classical correction, for a charge and its mirror image with the calculated dipole, takes out the repulsion of the hole's periodic images. Charges are Bader's, from critic2, and count the hole's own. They're only a rough guide to a shift, since a hole makes its atom's basin swell, and the border between two atoms of one element moves easily. So a species' gain of Bader electrons overstates what the hole draws from the slab, most of all where its atom is bonded to the surface. A bond here is a distance within about 0.4 Å of the sum of two covalent radii.", "scale": "The calculation gives only differences, so each functional is made to match one measured line of each element, which no shift depends on: N 1s at 405.52 eV in NH3 gas (as given by Jana and Herbert, 2023); C 1s at 290.84 eV in CH4 gas (as given by Wang and Chong, 2025); Ru 3d5/2 at 280 eV from the Fermi level in ruthenium (as given by the X-Ray Data Booklet).", "known_errors": "Our lab check was on faces of metals, clean and with atoms or small molecules. r²SCAN missed 19 measured shifts of the substrate's own top atoms by 0.07 eV on average, or 20% of their mean size (RPBE by 0.06 eV and PBEsol by 0.06 eV), and by 0.1 at most, and had the right sign in 15 of the 15 of 0.2 eV or more. It missed 34 binding energies by 0.20 eV on average, or 0.05% (RPBE by 0.26 eV and PBEsol by 0.27 eV), and by 0.7 at most. In a change of those from one species or surface to another it missed by 0.29 eV, or 23% of the changes' mean size. That met our own marks. It had no case like this one, with such a species on this sort of substrate, so these values' errors may be larger. On the molecules by which we chose the PAW files, r²SCAN's shifts differed on average from those of all-electron PySCF, whose whole core relaxes, by 0.04 eV for N (1%; 8 molecules; 0.02 eV in the final-state part alone), 0.05 eV for C (1%; 10 molecules; 0.03 eV in the final-state part alone) and 0.34 eV for Ru (5%; 3 molecules; 0.07 eV in the final-state part alone). In tests on Al, Cu or Ru, a line moved by 0.02 eV on average and 0.07 at most with the holes twice as far apart, at the same coverage (6 holes, in PBEsol); by 0.01 eV on average and 0.02 at most with a finer k-mesh (6 holes, in PBEsol); by 0.04 eV on average and 0.14 at most with a cutoff of 600 eV and exact projectors (6 holes, in r²SCAN). At the top of a tall species the holes' distance moved one by 0.11 eV. No thicker slab of a metal was tested. No shift of a surface species from a free molecule was checked against measurements, and such a one also has the error of the face's vacuum level. The lines are for this coverage, and include the field of the species in the other cells. In three PBEsol tests outside metals, a quarter of the coverage moved a line by 0.14 to 0.37 eV, or 14 to 27% of the species' change to the vacuum level. A line also depends on its structure: bonds 0.02 Å shorter moved one molecule's Hf 4f by 0.22 eV.", "substrate": {"about": "Its own lines are of a hole in a supercell of 96 atoms of the bulk crystal, at the slab's calculated lattice. The scales' crystals have lattices of their own, so even a pure metal's line can differ a little from the one that sets its scale.", "binding_energy_eV": {"Ru 3d5/2": {"r²SCAN": 279.99, "RPBE": 280.0, "PBEsol": 279.99}}, "clean_face's_work_function_eV": {"r²SCAN": 5.21, "RPBE": 5.02, "PBEsol": 5.3}, "work_function_with_the_species_in_r²SCAN_eV": 3.43}, "lines": [{"line": "N 1s", "atom": "N1", "which_is": "N in imidazole, bonded to 2 C, and to Ru of the surface", "atoms_like_it_with_itself": 1, "bond_lengths_ang": {"C": [1.33, 1.38], "surface Ru": [2.17]}, "height_over_the_clean_face's_outermost_heavy_atom_ang": 1.0, "binding_energy_eV": {"r²SCAN": 399.48, "RPBE": 399.45, "PBEsol": 399.56}, "shifts": [{"from": "free imidazole's N bonded to 2 C", "eV": {"r²SCAN": 0.36, "RPBE": 0.22, "PBEsol": 0.42}, "initial-state_part_in_r²SCAN_eV": 3.03, "final-state_part_in_r²SCAN_eV": -2.67}], "in_r²SCAN": {"bader_charge_without_and_with_the_hole_e": [-1.28, -1.18], "species'_gain_of_bader_electrons_with_the_hole": 0.55, "correction_for_the_hole's_images_already_included_eV": -0.05}}, {"line": "C 1s", "atom": "C2", "which_is": "C in imidazole, bonded to H and 2 N", "atoms_like_it_with_itself": 1, "bond_lengths_ang": {"H": [1.08], "N": [1.33, 1.34]}, "height_over_the_clean_face's_outermost_heavy_atom_ang": 1.7, "binding_energy_eV": {"r²SCAN": 286.0, "RPBE": 285.91, "PBEsol": 285.96}, "shifts": [{"from": "free imidazole's C bonded to H and 2 N", "eV": {"r²SCAN": -0.71, "RPBE": -0.85, "PBEsol": -0.68}, "initial-state_part_in_r²SCAN_eV": 2.04, "final-state_part_in_r²SCAN_eV": -2.75}], "in_r²SCAN": {"bader_charge_without_and_with_the_hole_e": [1.08, -0.23], "species'_gain_of_bader_electrons_with_the_hole": 0.67, "correction_for_the_hole's_images_already_included_eV": -0.03}}, {"line": "N 1s", "atom": "N3", "which_is": "N in imidazole, bonded to H and 2 C", "atoms_like_it_with_itself": 1, "bond_lengths_ang": {"H": [1.0], "C": [1.34, 1.37]}, "height_over_the_clean_face's_outermost_heavy_atom_ang": 3.0, "doubt": "With a hole in every cell the work function is under 2 eV, so the species probably draws too many electrons. In one such test, putting the holes twice as far apart cut those by 30%, and the line by 0.11 eV.", "binding_energy_eV": {"r²SCAN": 401.27, "RPBE": 401.25, "PBEsol": 401.25}, "shifts": [{"from": "free imidazole's N bonded to H and 2 C", "eV": {"r²SCAN": -0.25, "RPBE": -0.36, "PBEsol": -0.24}, "initial-state_part_in_r²SCAN_eV": 1.92, "final-state_part_in_r²SCAN_eV": -2.17}], "in_r²SCAN": {"bader_charge_without_and_with_the_hole_e": [-1.33, -1.26], "species'_gain_of_bader_electrons_with_the_hole": 0.6, "correction_for_the_hole's_images_already_included_eV": -0.11}}, {"line": "C 1s", "atom": "C4", "which_is": "C in imidazole, bonded to H, C and N", "atoms_like_it_with_itself": 1, "bond_lengths_ang": {"H": [1.08], "C": [1.36], "N": [1.38]}, "height_over_the_clean_face's_outermost_heavy_atom_ang": 1.9, "binding_energy_eV": {"r²SCAN": 285.28, "RPBE": 285.23, "PBEsol": 285.27}, "shifts": [{"from": "free imidazole's C bonded to H, C and N (the one at 290.84 eV in r²SCAN, 1.37 and 1.37 Å from its heavy neighbours)", "eV": {"r²SCAN": -0.35, "RPBE": -0.49, "PBEsol": -0.35}, "initial-state_part_in_r²SCAN_eV": 1.86, "final-state_part_in_r²SCAN_eV": -2.21}], "in_r²SCAN": {"bader_charge_without_and_with_the_hole_e": [0.56, -0.81], "species'_gain_of_bader_electrons_with_the_hole": 0.54, "correction_for_the_hole's_images_already_included_eV": -0.07}}, {"line": "C 1s", "atom": "C5", "which_is": "C in imidazole, bonded to H, C and N", "atoms_like_it_with_itself": 1, "bond_lengths_ang": {"H": [1.08], "C": [1.36], "N": [1.37]}, "height_over_the_clean_face's_outermost_heavy_atom_ang": 3.2, "doubt": "With a hole in every cell the work function is under 2 eV, so the species probably draws too many electrons. In one such test, putting the holes twice as far apart cut those by 30%, and the line by 0.11 eV.", "binding_energy_eV": {"r²SCAN": 285.85, "RPBE": 285.8, "PBEsol": 285.82}, "shifts": [{"from": "free imidazole's C bonded to H, C and N (the one at 291.27 eV in r²SCAN, 1.37 and 1.37 Å from its heavy neighbours)", "eV": {"r²SCAN": -0.22, "RPBE": -0.36, "PBEsol": -0.24}, "initial-state_part_in_r²SCAN_eV": 1.85, "final-state_part_in_r²SCAN_eV": -2.07}], "in_r²SCAN": {"bader_charge_without_and_with_the_hole_e": [0.24, -0.8], "species'_gain_of_bader_electrons_with_the_hole": 0.58, "correction_for_the_hole's_images_already_included_eV": -0.11}}, {"line": "Ru 3d5/2", "atom": "Ru6", "which_is": "surface Ru bonded to 9 Ru, and to N of the species", "atoms_like_it_with_itself": 1, "bond_lengths_ang": {"Ru": "2.61 to 2.72", "species N": [2.17]}, "height_over_the_clean_face's_outermost_heavy_atom_ang": -1.1, "binding_energy_eV": {"r²SCAN": 279.72, "RPBE": 279.74, "PBEsol": 279.77}, "shifts": [{"from": "the substrate's own line", "eV": {"r²SCAN": -0.28, "RPBE": -0.25, "PBEsol": -0.23}, "initial-state_part_in_r²SCAN_eV": -0.25, "final-state_part_in_r²SCAN_eV": -0.03}], "in_r²SCAN": {"bader_charge_without_and_with_the_hole_e": [0.16, -0.14], "correction_for_the_hole's_images_already_included_eV": 0.0}}], "agreement_of_the_functionals": {"shifts_whose_sign_they_agree_on": 6, "shifts_whose_sign_they_disagree_on": 0, "their_mean_span": "0.14 eV, or 38% of the shifts' mean size"}, "clean_face's_top_atoms'_binding_energies_in_r²SCAN_eV": ["Ru bonded to O and 9 Ru, 1.1 Å deep: 280.10", "Ru bonded to 9 Ru, 1.2 Å deep: 279.49", "Ru bonded to 12 Ru, 3.2 Å deep: 280.20"], "structure": {"about": "In Å, with z along the outward normal. The atoms with lines are numbered, and the rest of the species and the slab's nearest atoms follow.", "cell_ang": [[10.788, 0.0, 0.0], [-5.394, 9.343, 0.0], [0.0, 0.0, 22.0]], "atoms": ["N1 0.00 0.00 0.00", "C2 -0.99 0.53 0.70", "N3 -0.72 0.46 2.02", "C4 0.94 -0.43 0.92", "C5 0.51 -0.15 2.17", "Ru6 0.10 -0.09 -2.16", "H 1.85 -0.91 0.60", "H 0.95 -0.33 3.14", "H -1.32 0.80 2.75", "H -1.89 0.97 0.30", "O 2.83 -1.66 -1.02", "Ru 0.11 -1.67 -4.23", "Ru -1.26 0.70 -4.25", "Ru 1.47 0.69 -4.23", "Ru -1.16 -2.48 -2.15", "Ru -2.61 -0.01 -2.18", "Ru -1.32 2.22 -2.18", "Ru 1.55 2.20 -2.15", "Ru 1.39 -2.48 -2.16", "Ru 2.82 0.00 -2.16", "O -2.58 -1.65 -1.02", "O 0.11 3.02 -1.02", "Ru -3.86 2.20 -2.16"]}, "run_times": ["the ground state of a slab in VASP, in PBEsol and then RPBE and then r²SCAN (77 atoms): 1,431 s on 16 vCPUs (Intel Xeon).", "a core hole of a slab in VASP, in PBEsol and then RPBE and then r²SCAN, 6 runs (77 atoms): 1,111 to 11,531 s each on 16 vCPUs (AMD EPYC, Intel Xeon)."]}